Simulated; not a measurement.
{"formula": "CsMnAs", "space_group": "P4/nmm", "property": "phonon spectrum", "method": {"name": "harmonic phonons by finite displacements in r²SCAN+rVV10", "program": "The DFT code for the forces and phonopy 4.13 for the interpolation, with our own scripts for the force constants and sums", "known_error": "In our tests of r²SCAN on magnetic insulators, mostly with a U, the highest optical frequency at Γ, without any longitudinal shift, was typically 1% from the measured one and at worst 35% (17 crystals), and the entropy, which lacks the spins' part, up to 22% too low (4)."}, "notes": ["The force constants are from frozen waves at 6 distinct wavevectors, on a superlattice that is at least 8 Å across.", "The LO–TO splitting is from Born charges and ε∞ found by perturbation theory with PBEsol+U, on the crystal as relaxed in PBEsol+U, with a U of 3.9 eV on Mn, so the longitudinal modes and the highest frequency are less sure than the rest.", "The optical frequencies at Γ are without the shift of the longitudinal modes.", "The sums over the modes are given whether or not the crystal survives to each temperature, and leave out anharmonicity, thermal expansion and the spins' part.", "An instability between the calculated wavevectors could be missed, as could a weak one to a uniform strain.", "The Debye temperature is that of a Debye spectrum with the same mean frequency, and can lie far from the usual one, which rests on the sound waves.", "The dispersion's lines are in the reciprocal axes of the conventional cell, and run from Γ up to the wave that doubles the primitive cell. A point with * is interpolated, which is least sure for the lowest branches, and can make a real mode imaginary. At ζ = 0 the longitudinal modes have their shift for that direction. On a superlattice under 10 Å across, a low mode with * can be off by half or more, as one was in our test of HfVGe.", "The remaining notes are on the crystal's structure and ground state.", "Without a U, the gap in r²SCAN+rVV10 of a compound with moments on an open d shell can be several times too narrow.", "r²SCAN+rVV10 can choose the wrong magnetic order, or give one to a crystal that really has none."], "caution": "Some of these results are doubtful; see the notes after them.", "values": {"has_imaginary_modes": false, "highest_frequency_cm-1": 230, "optical_frequencies_at_gamma_cm-1": [62, 62, 80, 80, 80, 92, 112, 112, 157, 162, 199, 199, 199, 199, 224], "highest_longitudinal_frequency_at_gamma_cm-1": 230, "frequencies_at_zone_boundary_cm-1": {"Z": [26, 26, 32, 52, 52, 68, 83, 83, 109, 112, 112, 157, 162, 199, 199, 199, 199, 228], "X": [51, 51, 59, 59, 77, 77, 93, 93, 101, 101, 153, 153, 176, 176, 199, 199, 209, 209], "R": [55, 55, 59, 59, 67, 67, 93, 93, 106, 106, 154, 154, 177, 177, 199, 199, 208, 208], "M": [57, 57, 71, 71, 74, 74, 110, 110, 112, 112, 152, 152, 166, 166, 190, 190, 216, 216], "A": [59, 59, 71, 71, 72, 72, 110, 110, 113, 113, 153, 153, 166, 166, 190, 190, 216, 216]}, "dispersion_cm-1": {"(ζ, 0, 0)": {"ζ = 0": [0, 0, 0, 62, 62, 80, 80, 84, 92, 113, 113, 157, 162, 199, 199, 199, 224, 228], "ζ = 1/8*": [21, 22, 32, 61, 62, 70, 80, 93, 94, 111, 118, 157, 161, 198, 199, 199, 222, 226], "ζ = 1/4*": [41, 41, 58, 59, 62, 62, 81, 97, 104, 108, 130, 157, 159, 195, 199, 199, 216, 221], "ζ = 3/8*": [50, 54, 54, 61, 66, 75, 85, 100, 101, 105, 144, 157, 164, 187, 199, 199, 210, 214], "ζ = 1/2": [51, 51, 59, 59, 77, 77, 93, 93, 101, 101, 153, 153, 176, 176, 199, 199, 209, 209]}, "(ζ, ζ, 0)": {"ζ = 0": [0, 0, 0, 62, 62, 80, 80, 84, 92, 113, 113, 157, 162, 199, 199, 199, 224, 228], "ζ = 1/8*": [29, 30, 45, 59, 64, 66, 83, 94, 98, 116, 117, 155, 160, 196, 199, 201, 220, 226], "ζ = 1/4*": [48, 51, 57, 62, 68, 74, 94, 95, 107, 123, 127, 150, 159, 187, 197, 200, 213, 221], "ζ = 3/8*": [55, 56, 62, 71, 72, 79, 97, 107, 113, 122, 142, 150, 163, 175, 193, 193, 214, 217], "ζ = 1/2": [57, 57, 71, 71, 74, 74, 110, 110, 112, 112, 152, 152, 166, 166, 190, 190, 216, 216]}, "(0, 0, ζ)": {"ζ = 0": [0, 0, 0, 62, 62, 80, 80, 80, 105, 113, 113, 157, 162, 199, 199, 199, 199, 230], "ζ = 1/8*": [9, 9, 11, 61, 61, 78, 80, 80, 106, 113, 113, 157, 162, 199, 199, 199, 199, 230], "ζ = 1/4*": [17, 17, 21, 57, 57, 75, 82, 82, 107, 112, 112, 157, 162, 199, 199, 199, 199, 229], "ζ = 3/8*": [23, 23, 29, 53, 53, 70, 83, 83, 109, 112, 112, 157, 162, 199, 199, 199, 199, 228], "ζ = 1/2": [26, 26, 32, 52, 52, 68, 83, 83, 109, 112, 112, 157, 162, 199, 199, 199, 199, 228]}}, "density_of_states": {"bin_width_cm-1": 20, "percent_of_modes": [0, 2, 14, 16, 10, 12, 3, 10, 6, 14, 11, 1]}, "mean_frequency_cm-1": 124, "mean_frequency_by_element_cm-1": {"Cs": 67, "Mn": 161, "As": 144}, "debye_temperature_of_the_mean_frequency_K": 237, "widest_gap_cm-1": 0, "zero_point_energy_meV_per_atom": 23.0, "vibrational_free_energy_meV_per_atom": {"50 K": 22, "100 K": 15, "200 K": -11, "298 K": -49, "600 K": -208, "1000 K": -480}, "vibrational_entropy_J_per_K_mol_atoms": {"50 K": 6.8, "100 K": 17.3, "200 K": 32.1, "298 K": 41.6, "600 K": 58.7, "1000 K": 71.3}, "isochoric_heat_capacity_J_per_K_mol_atoms": {"50 K": 11.2, "100 K": 18.9, "200 K": 23.1, "298 K": 24.1, "600 K": 24.7, "1000 K": 24.9}, "isochoric_specific_heat_at_298_K_J_per_g_K": 0.275, "mean_on_site_force_constant_N_per_m": {"Cs": 38, "Mn": 91, "As": 103}, "rms_displacement_along_one_axis_at_298_K_Å": {"Cs": 0.128, "Mn": 0.104, "As": 0.102}, "rms_displacement_along_one_axis_at_0_K_Å": {"Cs": 0.046, "Mn": 0.048, "As": 0.044}, "rms_displacement_by_axis_at_298_K_Å": {"Cs": {"c": 0.123, "perpendicular to c": 0.13}, "Mn": {"c": 0.113, "perpendicular to c": 0.099}, "As": {"c": 0.115, "perpendicular to c": 0.095}}}, "structure": {"origin_choice": 2, "cell": {"a": 4.389, "c": 8.779}, "sites": [["Cs", "2c", 0.25, 0.25, 0.3537], ["Mn", "2a", 0.75, 0.25, 0], ["As", "2c", 0.25, 0.25, 0.8413]], "relaxed_in": "r²SCAN+rVV10", "starting_structure": "a calculated one from the Materials Project"}, "ground_state": {"method": "r²SCAN+rVV10", "program": "dft", "energy_above_hull_meV_per_atom": 0, "magnetic_order": "antiferromagnetic"}, "notes_on_the_results": {"notes": ["The zone's boundary is listed only where a wave doubles the cell. The softest mode there has 41% of its kinetic energy on Cs, 34% on As and 26% on Mn, and moves the atoms mostly perpendicular to c.", "The spectrum has no gap wider than 6 cm⁻¹.", "The displacements are rough, since they rest on long waves that slide layers, chains or molecules past one another.", "The forces are those of its calculated antiferromagnetic order at 0 K.", "The remaining notes are on the crystal's structure and ground state.", "The crystal's relaxation moved far from the starting structure."]}, "run_times": {"this_property": ["r²SCAN+rVV10 single point (12 atoms, 64 k-points, spin-polarised): 31 s on 4 vCPUs (AMD EPYC).", "r²SCAN+rVV10 single point, 19 runs (spin-polarised): from 13 s (12 atoms, 64 k-points) to 35 s (24 atoms, 32 k-points) on 16 vCPUs (AMD EPYC), summing to 7.9 min.", "PBEsol+U single point, 2 runs (12 atoms, spin-polarised): 10 s (32 k-points) and 23 s (144 k-points) on 4 vCPUs (AMD EPYC).", "PBEsol+U relaxation (12 atoms, 32 k-points, spin-polarised, 5 steps): 20 s on 4 vCPUs (AMD EPYC).", "PBEsol+U single point with band energies (12 atoms, 144 k-points, bands at 64 k-points, spin-polarised): 17 s on 16 vCPUs (AMD EPYC).", "PBEsol+U single point with band energies, 5 runs (12 atoms, 144 k-points, spin-polarised): from 21 s (bands at 6 k-points) to 23 s (bands at 9 k-points) on 4 vCPUs (AMD EPYC), summing to 1.8 min.", "PBEsol+U DFPT permittivity and Born charges with their ground state (12 atoms, 64 k-points, further k-points of its own for the field's response, spin-polarised): 41 s on 16 vCPUs (AMD EPYC).", "phonopy, phonon spectrum and thermal properties from given force constants (6 atoms): 2 s on 4 vCPUs (AMD EPYC).", "phonopy, phonon density of states from given force constants (6 atoms): 2 s on 4 vCPUs (AMD EPYC).", "phonopy, phonon dispersion from given force constants (6 atoms): 2 s on 4 vCPUs (AMD EPYC).", "Together these used 2.6 vCPU-hours."]}}